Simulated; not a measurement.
{"formula": "Sc2MgPt4Ga", "space_group": "R-3m", "property": "relaxed structure and formation energy", "method": {"name": "r²SCAN", "program": "our DFT code", "known_error": "On alloys and other crystals with few anions or none in our tests, it missed measured formation enthalpies by 0.05 eV per atom and volumes by 1.5% on average. Its competing phases and elements may have used any of our builds. Put on one zero, their energies agreed within 0.13 meV per atom in nine of ten, but about one magnetic run in fifty ended in another state."}, "notes": ["A learned potential took the relaxation's first steps, and DFT finished it. No distortion of lower symmetry was looked for, except any that an order of spins or orbitals brings, so the crystal may be unstable against one.", "The values with spin–orbit coupling rest on a further run, with no atom moved. All the others leave it out. In our tests on six compounds, our DFT code and VASP differed by 0.01 eV per atom on average in the coupling's effect on the formation energy.", "The hull is built from a list of measured and predicted phases of these elements, in the same method. Most of those were relaxed by a learned potential and then loosely by DFT, which in a few left the potential's cell as it was.", "In our tests the cohesive energies of 22 transition metals missed by 0.4 eV per atom on average, and a compound carries its elements' errors in proportion.", "The states at the Fermi level are averaged over about 0.1 eV.", "A label such as Pt1 counts that element's sites, in the structure's order.", "The formation energy is relative to hcp Sc (ferromagnetic in r²SCAN, unlike the real metal; the moments lower that metal by about 40 meV per Sc atom), hcp Mg, fcc Pt and α-Ga.", "Our list of phases has no other structure of this formula, so none was compared."], "values": {"formation_energy_eV_per_atom": -1.072, "energy_above_hull_meV_per_atom": 57, "cohesive_energy_eV_per_atom": 5.49, "band_gap_eV": 0.0, "states_at_fermi_level_per_eV_per_atom": 0.42, "unenhanced_sommerfeld_coefficient_mJ_per_K2_per_mol_of_atoms": 0.99, "density_g_per_cm3": 12.23, "volume_Å3_per_atom": 16.36, "magnetic_order": "none", "formation_energy_with_spin_orbit_eV_per_atom": -1.036, "band_gap_with_spin_orbit_eV": 0.0, "states_at_fermi_level_with_spin_orbit_per_eV_per_atom": 0.44, "dimensions_of_bonding": 3, "is_polar": false, "nearest_neighbours_Å": {"Pt–Ga": 2.73, "Sc–Pt": 2.74, "Mg–Pt": 2.78}, "neighbours": {"Sc": "8 Pt at 2.74 to 2.82 Å, 3 Ga at 3.19 Å and 3 Mg at 3.21 Å", "Mg": "8 Pt (6 at 2.78 and 2 at 2.79 Å) and 6 Sc at 3.21 Å", "Pt1": "4 Sc (1 at 2.74 and 3 at 2.77 Å), 3 Ga at 2.76 Å, 1 Mg at 2.79 Å and 6 Pt (3 at 3.18 and 3 at 3.19 Å)", "Pt2": "1 Ga at 2.73 Å, 4 Sc (3 at 2.76 and 1 at 2.82 Å), 3 Mg at 2.78 Å and 6 Pt (3 at 3.19 and 3 at 3.24 Å)", "Ga": "8 Pt (2 at 2.73 and 6 at 2.76 Å) and 6 Sc at 3.19 Å"}, "lowest_mixture_of_other_formulas": [{"formula": "ScMgPt2", "space_group": "P4/mmm", "share_of_atoms": 0.396, "formation_energy_eV_per_atom": -1.14, "structure_is_from": "OQMD"}, {"formula": "Sc4Pt7Ga6", "space_group": "Im-3m", "share_of_atoms": 0.354, "formation_energy_eV_per_atom": -1.093, "structure_is_from": "Alexandria"}, {"formula": "ScPt2", "space_group": "I4_1/amd", "share_of_atoms": 0.188, "formation_energy_eV_per_atom": -1.218, "structure_is_from": "Alexandria"}, {"formula": "ScMg5Pt6", "space_group": "Cmmm", "share_of_atoms": 0.062, "formation_energy_eV_per_atom": -0.988, "structure_is_from": "Alexandria"}], "energy_above_that_mixture_meV_per_atom": 57}, "structure": {"cell": {"a": 4.524, "c": 22.153}, "sites": [["Sc", "6c", 0, 0, 0.2495], ["Mg", "3a", 0, 0, 0], ["Pt", "6c", 0, 0, 0.1259], ["Pt", "6c", 0, 0, 0.3766], ["Ga", "3b", 0, 0, 0.5]], "relaxed_in": "r²SCAN", "before_relaxation": {"source": "a calculated one from the Alexandria database", "space_group": "R-3m", "cell": {"a": 4.552, "c": 22.385}, "sites": [["Sc", "6c", 0, 0, 0.25], ["Mg", "3a", 0, 0, 0], ["Pt", "6c", 0, 0, 0.1266], ["Pt", "6c", 0, 0, 0.3761], ["Ga", "3b", 0, 0, 0.5]]}}, "notes_on_the_results": {"notes": ["No lower state came from starting with parallel spins."]}, "run_times": {"relaxation_and_ground_state": ["The learned potential PET-MAD, first guess at the structure, which DFT may not use (8 atoms): 13 s on 4 vCPUs (AMD EPYC).", "Our DFT code, r²SCAN single point, 5 runs (8 atoms): from 7 s (64 k-points, spin-polarised) to 15 s (864 k-points) on 4 vCPUs, summing to 54 s.", "Our DFT code, r²SCAN relaxation (8 atoms, 256 k-points, 5 steps): 28 s on 4 vCPUs (Intel Xeon).", "Our DFT code, r²SCAN single point with band energies (8 atoms, 392 k-points, bands at 180 k-points): 8 s on 16 vCPUs (AMD EPYC).", "Our DFT code, r²SCAN single point with density of states (8 atoms, 196 k-points, 1,568-point k-mesh for the density of states): 12 s on 4 vCPUs (Intel Xeon).", "Our DFT code, r²SCAN+SOC single point with density of states (8 atoms, 196 k-points, 1,568-point k-mesh for the density of states): 17 s on 16 vCPUs (AMD EPYC).", "Together these used 14 vCPU-minutes."]}}